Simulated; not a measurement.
{"formula": "NH4MnAs3S6", "space_group": "R3", "property": "lattice thermal conductivity", "of": {"temperature_K": 300}, "method": {"name": "the phonons' Boltzmann equation with three-phonon, four-phonon and isotope scattering but none by spins, and wave-like tunnelling between branches, on forces from r²SCAN", "program": "The DFT code, phono3py 4.13 and FourPhonon 1.3, with our own scripts for the force constants", "known_error": "In our tests near 300 K, some in PBEsol, crystals that were too anharmonic for this method or had imaginary modes came out at 0.3 to 4 times the measured value."}, "notes": ["An element's sites are numbered in the order in which the structure lists them.", "Wavevectors q are in the reciprocal axes of the conventional cell.", "The remaining notes are on the crystal's structure and ground state.", "r²SCAN can choose the wrong magnetic order, or give one to a crystal that really has none."], "caution": "Some of these results are doubtful; see the notes after them.", "values": {"conductivity_W_per_m_K": null}, "structure": {"cell": {"a": 9.262, "c": 11.117}, "sites": [["N", "3a", 0, 0, 0], ["H", "3a", 0, 0, 0.0922], ["H", "9b", 0.0488, 0.1214, 0.9707], ["Mn", "3a", 0, 0, 0.3807], ["As", "9b", 0.15, 0.4415, 0.3285], ["S", "9b", 0.0454, 0.8108, 0.5488], ["S", "9b", 0.1305, 0.4156, 0.9282]], "relaxed_in": "r²SCAN", "starting_structure": "a measured one from the Crystallography Open Database"}, "ground_state": {"method": "r²SCAN", "program": "dft", "energy_above_hull_meV_per_atom": 0, "magnetic_order": "antiferromagnetic"}, "notes_on_the_results": {"notes": ["The conductivity isn't settled, since the calculation gives its phonons a mean width of 71.5% of their frequencies, counting none as over 100%, which is too wide for the method, whose limit is 8%. That width may be the method's error, since the crystal has stiff bonds, with phonons up to 3396 cm⁻¹, and where such bonds swing, as in a molecular ion, this method can overstate four-phonon scattering. Without four-phonon scattering, whose calculated rates are unsure once they are so high, the mean width would be 7.1%. The fitted force constants give no imaginary phonon.", "The solution itself came to 1.30 W/(m K), as a mean over directions. That and the figures below may be far off, and count as no values. In our tests, crystals that were too anharmonic mostly came out at 0.4 to 0.9 times their measured conductivities, but CuI at 4 times. The force constants were fitted to the forces in 48 randomly displaced supercells, with Born charges found by perturbation theory with PBEsol+U, on the crystal as relaxed in that, with a U of 3.9 eV on Mn.", "By direction, the solution came to 1.27 W/(m K) in the plane of a and b, and 1.37 along c.", "The forces are those of the antiferromagnetic state that was calculated, at 0 K. Its spins then have less symmetry than the crystal, so the fit averages the force constants over their domains, and misses the harmonic forces by 0.4%. Heat that the spins carry is left out, and so is their scattering of phonons. That scattering would lower the lattice's part, above all where the spins are disordered. In our test at 300 K, MnF₂, MnO and MnTe, and NiO and Fe₂O₃ with a U, came out at 0.7 to 1.4 times their measured conductivities, but Cr₂O₃ at 3.4 times.", "The heat capacity is 1.66 MJ/(m³ K). In displacements as large as classical thermal motion's, the cubic forces are 18% of the harmonic ones. The strongest bonds set that figure, which says little of a loosely held atom. Over all the modes, most of which carry little heat, the phonons' widths are on average 71.5% of their frequencies, and would be 7.1% without four-phonon scattering. Four-phonon collisions make 88% of the scattering of those that carry the heat.", "Half of the heat is carried by phonons below 35 cm⁻¹, and nine tenths below 99, in a spectrum that reaches 3396 and whose widest gap runs from 1690 to 3197. Half is carried by free paths of over 1.6 nm, in modes that hold 0.47% of the heat capacity. Half is carried by phonons that are faster than 2.0 km/s, and half by those that live longer than 0.76 ps. These medians follow whichever modes still carry the heat, so more scattering can raise them.", "By frequency, in steps of 20 cm⁻¹ from zero, the shares of the heat are 15, 59, 12, 4, 1, 1, 2 and 2%, with 5% above 160. By branch, counted from the lowest at each wavevector, the first 6 carry 20, 36, 30, 2, 1 and 0%, and the other 39 together 10%.", "These are the 8 modes with the largest shares of the heat on this mesh of 375 wavevectors, each with its number of equivalent wavevectors, its frequency, speed and lifetime, and their joint share: branch 3 at q = (1/5, 0, 0), ×6, 35 cm⁻¹, 3.7 km/s, 0.83 ps, 12.6%; branch 2 at q = (1/5, 0, 0), ×6, 21 cm⁻¹, 2.5 km/s, 1.4 ps, 9.9%; branch 3 at q = (0, 0, 1/5), ×2, 18 cm⁻¹, 3.0 km/s, 1.8 ps, 4.2%; branch 3 at q = (1/5, 0, 1/5), ×6, 38 cm⁻¹, 3.4 km/s, 0.37 ps, 3.8%; branch 1 at q = (1/5, 0, 0), ×6, 13 cm⁻¹, 1.6 km/s, 1.4 ps, 3.7%; branch 2 at q = (1/5, 1/5, 0), ×6, 35 cm⁻¹, 2.2 km/s, 0.99 ps, 3.7%; branch 2 at q = (0, 1/5, 1/5), ×6, 23 cm⁻¹, 2.3 km/s, 0.76 ps, 3.6%; branch 2 at q = (1/5, 0, 1/5), ×6, 22 cm⁻¹, 2.2 km/s, 0.76 ps, 3.3%. The modes nearest Γ also stand for the longer waves that the mesh misses, so their shares, and those of the lowest frequencies, depend on the mesh. The four-phonon rates are sampled at random, so the lifetime and share of a mode that is scattered mostly that way can be far off.", "It would be 38% higher without four-phonon scattering, the same with one isotope of each element, and the same by relaxation times. Tunnelling between modes gives 97% of it, or 1.3 W/(m K), which is left out of the shares of the heat above. In grains of 100 nm, whose walls scatter every phonon, it is 1.30 W/(m K), or 100% as much. That includes 1.3 W/(m K) of tunnelling, which was calculated again with the walls' scattering added to the modes' widths. Of the heat in those grains, tunnelling aside, half is carried below 35 cm⁻¹ and nine tenths below 107, and the lowest three branches carry 86%. With tunnelling, the conductivity within such a grain is 1.27 W/(m K) along a, 1.27 along b and 1.36 along c. Tunnelling isn't calculated again for the mean values without four-phonon scattering and with one isotope of each element, but is held at 1.3 W/(m K).", "By the fitted force constants, the lowest optical mode at Γ is 79 cm⁻¹, with 45% of its kinetic energy on S (31% on S2 and 14% on S1) and 38% on As; and the lowest mode of the waves that double the cell, at q = (1/2, 0, 1/2), is 35 cm⁻¹, moving the atoms mostly along c, with 49% of its kinetic energy on As, 38% on S (22% on S1 and 17% on S2) and 11% on Mn. Under 40 cm⁻¹ the fit can be off by tens of cm⁻¹, and can hide a weak instability. A mode can be low because its atoms are heavy, so these shares needn't show which atom is held most loosely.", "At 300 K its phonons are strongly damped. Heat then also shifts their frequencies, which is left out, and can change the value by a third or more. The widths and the four-phonon share may be too high, and the conductivity too low, since the crystal has stiff bonds, with phonons up to 3396 cm⁻¹, and where such bonds swing, as in a molecular ion, this method can overstate four-phonon scattering. Hydrogen's zero-point motion is large, and its effect on the force constants is left out. In our test, r²SCAN gave LiH 1.5 times its measured conductivity, and NaH 3 times a pressed pellet's.", "A separate calculation of its harmonic spectrum, by frozen waves, found no imaginary mode at its own wavevectors.", "The remaining notes are on the crystal's structure and ground state.", "Without a U, the gap in r²SCAN of a compound with moments on an open d shell can be several times too narrow."]}, "run_times": {"this_property": ["Drawing of randomly displaced supercells: 3 s on 4 vCPUs (AMD EPYC).", "r²SCAN single point, 52 runs (spin-polarised): from 13 s (90 atoms, 2 k-points) to 68 s (150 atoms, 4 k-points) on 16 vCPUs (AMD EPYC), summing to 30 min.", "PBEsol+U single point (30 atoms, 16 k-points, spin-polarised): 13 s on 16 vCPUs (AMD EPYC).", "PBEsol+U relaxation, 2 runs (30 atoms, spin-polarised): 30 s (16 k-points, 9 steps) and 38 s (72 k-points, 2 steps) on 16 vCPUs (AMD EPYC).", "PBEsol+U single point with band energies, 4 runs (30 atoms, 72 k-points, spin-polarised): from 37 s (bands at 15 k-points) to 96 s (bands at 85 k-points) on 16 vCPUs (AMD EPYC), summing to 4.2 min.", "PBEsol+U DFPT permittivity and Born charges with their ground state (30 atoms, 36 k-points, further k-points of its own for the field's response, spin-polarised): 1.9 min on 16 vCPUs (AMD EPYC).", "phono3py and FourPhonon, phonon Boltzmann transport with three-phonon scattering and randomly sampled four-phonon processes, after a fit of force constants to given forces (15 atoms, 375 three-phonon q-points): 5.2 min on 16 vCPUs (AMD EPYC).", "Together these used 11 vCPU-hours."]}}